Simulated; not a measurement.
{"material": "Ge/AlP₀.₆₂₅Sb₀.₃₇₅ on Ge(110)", "family": "junctions between semiconductors of different families", "design": {"substrate": "Ge", "face": "110", "first": "Ge", "second": "AlP0.625Sb0.375"}, "junction": "Ge/AlP₀.₆₂₅Sb₀.₃₇₅ on Ge(110)", "substrate": "Ge", "face": "110", "method": "VASP. Each layer is strained to the substrate's lattice and relaxed in r²SCAN+rVV10. Its band edges are HSE06's, plus the shift that spin–orbit coupling gives the valence edge in r²SCAN. A superlattice of the two, relaxed in r²SCAN, lines them up. An alloy's conduction edge is the centre of its lowest unfolded valley. Its valence edge comes from the centre of its cell's three top levels, split again by the standard three-band formula, with its parents' calculated splitting under this strain and the cell's own strength of spin–orbit coupling.", "check_against_measurements": {"summary": "Against 14 measured junctions between families, the barrier for holes missed by 0.38 eV on average and by up to 0.75. Ten have germanium or its tin alloy as one side, six of them from one laboratory, and all ten steps came out too large in size. Only two join a III–V to a II–VI, and both came out about 0.2 eV too small. The other two, with silicon and copper chloride, came out 0.6 eV too small, and silicon-rich layers were left out of these rules after that was seen. Ten were measured on (001), where the offset depends on the interface's make-up, and all were calculated on (110). Barriers for electrons missed by 0.34 on average, their changes were no better than predicting none, and the gaps weren't scored.", "properties": {"barrier for holes": {"bar": "missed, with values 0.38 eV off on average against a bar of 0.34, though its error in a change is 0.17 where predicting no change has 0.49", "least_change_taken_as_resolved": "0.65 eV"}}, "failed": {"barrier for electrons": "an error in a change of 0.34 eV, against a bar of 0.17 and 0.33 for predicting no change"}}, "limits": "The atoms are at rest and the interfaces abrupt. Each layer is taken as coherent and uniform, whether or not it could be grown so. This method's gaps are mostly too small, by up to about 0.3 eV in cubic III–V compounds, 0.5 in cubic II–VI ones and 0.9 in ZnO, so it can close a narrow gap that is really open. Real interfaces between families mix and dope each other, which is left out. Against the centre of the top levels in cells of 256 atoms, in r²SCAN without spin–orbit coupling, an alloy's valence edge was mostly within 0.04 eV, but up to 0.12 too low in alloys of very unlike anions, whose highest, partly localised level lay up to 0.18 above it. The small cell also mixes the valleys, so the conduction edge can lie 0.3 eV above the cell's lowest level, and is then uncertain by about 0.1.", "definition": "A barrier is the step in energy that a carrier meets in passing from the first layer into the second, as the mean of the superlattice's two interfaces. For electrons it is the second layer's conduction edge less the first's, and for holes the first layer's valence edge less the second's.", "barriers_eV": {"HSE06": {"electrons": -0.234, "holes": 0.775}, "HSE06 with spin–orbit coupling": {"electrons": -0.234, "holes": 0.77}}, "alignment_as_calculated": "of type II, with electrons in the second layer and holes in the first, whose edges lie 0.48 eV apart (within the method's error of touching), though its smaller barrier is near enough to zero for the method's error to change the type", "first_layer": {"material": "Ge", "cell": "four atoms", "unstrained_a_by_Vegards_law_A": 5.65, "mean_strain_in_plane_percent": 0.0, "strain_along_growth_axis_percent": -0.0, "mean_tensile_stress_in_plane_GPa": -0.1, "mean_bond_lengths_A": {"Ge–Ge": 2.447}, "band_gap_eV": {"HSE06": 0.812, "HSE06 with spin–orbit coupling": 0.716}, "HSE06_valleys_above_conduction_edge_eV": {"L": [-0.0, -0.0, 0.0, 0.0], "Γ": [0.09], "Δ": [0.24, 0.24, 0.24], "X": [0.44, 0.44, 0.44]}, "r2SCAN_splitting_of_top_two_valence_bands_eV": 0.0, "structure_before_relaxing": {"cell_A": [[3.995, 0.0, 0.0], [0.0, 5.65, 0.0], [0.0, 0.0, 3.995]], "symbols": ["Ge", "Ge", "Ge", "Ge"], "positions_A": [[0.0, 0.0, 0.999], [0.0, 1.412, 2.996], [1.998, 2.825, 2.996], [1.998, 4.238, 0.999]]}, "structure_after_relaxing": {"cell_A": [[3.995, 0.0, 0.0], [0.0, 5.65, 0.0], [0.0, 0.0, 3.995]], "symbols": ["Ge", "Ge", "Ge", "Ge"], "positions_A": [[0.0, 0.0, 0.999], [0.0, 1.412, 2.996], [1.998, 2.825, 2.996], [1.998, 4.238, 0.999]]}}, "second_layer": {"material": "AlP0.625Sb0.375", "cell": "one special quasirandom structure of 32 atoms", "unstrained_a_by_Vegards_law_A": 5.726, "mean_strain_in_plane_percent": -1.33, "strain_along_growth_axis_percent": 0.64, "mean_tensile_stress_in_plane_GPa": -1.9, "mean_bond_lengths_A": {"Al–P": 2.389, "Al–Sb": 2.601}, "band_gap_eV": {"HSE06": 1.353, "HSE06 with spin–orbit coupling": 1.252}, "HSE06_valleys_above_conduction_edge_eV": {"X": [0.17, 0.17, 0.0], "Δ": [0.28, 0.28, 0.13], "L": [1.14, 1.14, 0.94, 0.93], "Γ": [1.45]}, "splitting_of_top_two_valence_bands_from_its_parents_under_this_strain_eV": 0.103, "small_cells_own_highest_level_above_the_valence_edge_eV": 0.075, "structure_before_relaxing": {"cell_A": [[7.99, 0.0, 0.0], [0.0, 11.3, 0.0], [0.0, 0.0, 8.163]], "symbols": ["Al", "P", "Al", "P", "Al", "P", "Al", "P", "Al", "P", "Al", "P", "Al", "P", "Al", "Sb", "Al", "P", "Al", "P", "Al", "P", "Al", "Sb", "Al", "Sb", "Al", "Sb", "Al", "Sb", "Al", "Sb"], "positions_A": [[0.0, 0.0, 1.02], [0.0, 1.412, 3.061], [1.998, 2.825, 3.061], [1.998, 4.238, 1.02], [0.0, 0.0, 5.102], [0.0, 1.412, 7.143], [1.998, 2.825, 7.143], [1.998, 4.238, 5.102], [0.0, 5.65, 1.02], [0.0, 7.062, 3.061], [1.998, 8.475, 3.061], [1.998, 9.888, 1.02], [0.0, 5.65, 5.102], [0.0, 7.062, 7.143], [1.998, 8.475, 7.143], [1.998, 9.888, 5.102], [3.995, 0.0, 1.02], [3.995, 1.412, 3.061], [5.993, 2.825, 3.061], [5.993, 4.238, 1.02], [3.995, 0.0, 5.102], [3.995, 1.412, 7.143], [5.993, 2.825, 7.143], [5.993, 4.238, 5.102], [3.995, 5.65, 1.02], [3.995, 7.062, 3.061], [5.993, 8.475, 3.061], [5.993, 9.888, 1.02], [3.995, 5.65, 5.102], [3.995, 7.062, 7.143], [5.993, 8.475, 7.143], [5.993, 9.888, 5.102]]}, "structure_after_relaxing": {"cell_A": [[7.99, 0.0, 0.0], [0.0, 11.3, 0.0], [0.0, 0.0, 8.15]], "symbols": ["Al", "P", "Al", "P", "Al", "P", "Al", "P", "Al", "P", "Al", "P", "Al", "P", "Al", "Sb", "Al", "P", "Al", "P", "Al", "P", "Al", "Sb", "Al", "Sb", "Al", "Sb", "Al", "Sb", "Al", "Sb"], "positions_A": [[0.131, 0.17, 1.019], [0.041, 1.491, 3.005], [1.972, 2.861, 3.04], [1.953, 4.144, 1.019], [0.01, 0.331, 5.094], [0.041, 1.491, 7.182], [1.972, 2.861, 7.147], [1.915, 4.123, 5.094], [0.025, 5.572, 1.019], [0.079, 6.957, 3.007], [1.855, 8.528, 2.886], [1.938, 9.978, 1.019], [0.159, 5.72, 5.094], [0.079, 6.957, 7.18], [1.854, 8.528, 7.302], [1.958, 9.944, 5.094], [3.832, 0.109, 1.019], [3.946, 1.49, 3.005], [6.008, 2.728, 2.901], [6.055, 4.151, 1.019], [3.984, 0.265, 5.094], [3.946, 1.49, 7.182], [6.008, 2.728, 7.286], [6.029, 4.165, 5.094], [4.0, 5.333, 1.019], [3.954, 6.992, 3.002], [6.169, 8.348, 3.055], [6.017, 9.952, 1.019], [3.798, 5.491, 5.094], [3.954, 6.992, 7.185], [6.169, 8.348, 7.132], [6.034, 9.959, 5.094]]}}, "superlattice_before_relaxing": {"cell_A": [[7.99, 0.0, 0.0], [0.0, 11.3, 0.0], [0.0, 0.0, 32.281]], "symbols": ["Ge", "Ge", "Ge", "Ge", "Ge", "Ge", "Ge", "Ge", "Ge", "Ge", "Ge", "Ge", "Ge", "Ge", "Ge", "Ge", "Ge", "Ge", "Ge", "Ge", "Ge", "Ge", "Ge", "Ge", "Ge", "Ge", "Ge", "Ge", "Ge", "Ge", "Ge", "Ge", "Ge", "Ge", "Ge", "Ge", "Ge", "Ge", "Ge", "Ge", "Ge", "Ge", "Ge", "Ge", "Ge", "Ge", "Ge", "Ge", "Ge", "Ge", "Ge", "Ge", "Ge", "Ge", "Ge", "Ge", "Ge", "Ge", "Ge", "Ge", "Ge", "Ge", "Ge", "Ge", "Al", "P", "Al", "P", "Al", "P", "Al", "P", "Al", "P", "Al", "P", "Al", "P", "Al", "Sb", "Al", "P", "Al", "P", "Al", "P", "Al", "Sb", "Al", "Sb", "Al", "Sb", "Al", "Sb", "Al", "Sb", "Al", "P", "Al", "P", "Al", "P", "Al", "P", "Al", "P", "Al", "P", "Al", "P", "Al", "Sb", "Al", "P", "Al", "P", "Al", "P", "Al", "Sb", "Al", "Sb", "Al", "Sb", "Al", "Sb", "Al", "Sb"], "positions_A": [[7.99, 0.0, 0.999], [7.99, 1.412, 2.996], [1.998, 2.825, 2.996], [1.998, 4.238, 0.999], [7.99, 0.0, 4.994], [7.99, 1.412, 6.992], [1.998, 2.825, 6.992], [1.998, 4.238, 4.994], [7.99, 0.0, 8.989], [7.99, 1.412, 10.987], [1.998, 2.825, 10.987], [1.998, 4.238, 8.989], [7.99, 0.0, 12.984], [7.99, 1.412, 14.982], [1.998, 2.825, 14.982], [1.998, 4.238, 12.984], [7.99, 5.65, 0.999], [7.99, 7.062, 2.996], [1.998, 8.475, 2.996], [1.998, 9.888, 0.999], [7.99, 5.65, 4.994], [7.99, 7.062, 6.992], [1.998, 8.475, 6.992], [1.998, 9.888, 4.994], [7.99, 5.65, 8.989], [7.99, 7.062, 10.987], [1.998, 8.475, 10.987], [1.998, 9.888, 8.989], [7.99, 5.65, 12.984], [7.99, 7.062, 14.982], [1.998, 8.475, 14.982], [1.998, 9.888, 12.984], [3.995, 0.0, 0.999], [3.995, 1.412, 2.996], [5.993, 2.825, 2.996], [5.993, 4.238, 0.999], [3.995, 0.0, 4.994], [3.995, 1.412, 6.992], [5.993, 2.825, 6.992], [5.993, 4.238, 4.994], [3.995, 0.0, 8.989], [3.995, 1.412, 10.987], [5.993, 2.825, 10.987], [5.993, 4.238, 8.989], [3.995, 0.0, 12.984], [3.995, 1.412, 14.982], [5.993, 2.825, 14.982], [5.993, 4.238, 12.984], [3.995, 5.65, 0.999], [3.995, 7.062, 2.996], [5.993, 8.475, 2.996], [5.993, 9.888, 0.999], [3.995, 5.65, 4.994], [3.995, 7.062, 6.992], [5.993, 8.475, 6.992], [5.993, 9.888, 4.994], [3.995, 5.65, 8.989], [3.995, 7.062, 10.987], [5.993, 8.475, 10.987], [5.993, 9.888, 8.989], [3.995, 5.65, 12.984], [3.995, 7.062, 14.982], [5.993, 8.475, 14.982], [5.993, 9.888, 12.984], [0.131, 0.17, 16.999], [0.041, 1.491, 18.986], [1.972, 2.861, 19.021], [1.953, 4.144, 16.999], [0.01, 0.331, 21.074], [0.041, 1.491, 23.163], [1.972, 2.861, 23.128], [1.915, 4.123, 21.074], [0.025, 5.572, 16.999], [0.079, 6.957, 18.988], [1.855, 8.528, 18.866], [1.938, 9.978, 16.999], [0.159, 5.72, 21.074], [0.079, 6.957, 23.161], [1.854, 8.528, 23.282], [1.958, 9.944, 21.074], [3.832, 0.109, 16.999], [3.946, 1.49, 18.986], [6.008, 2.728, 18.882], [6.055, 4.151, 16.999], [3.984, 0.265, 21.074], [3.946, 1.49, 23.163], [6.008, 2.728, 23.267], [6.029, 4.165, 21.074], [4.0, 5.333, 16.999], [3.954, 6.992, 18.983], [6.169, 8.348, 19.036], [6.017, 9.952, 16.999], [3.798, 5.491, 21.074], [3.954, 6.992, 23.166], [6.169, 8.348, 23.113], [6.034, 9.959, 21.074], [0.131, 0.17, 25.149], [0.041, 1.491, 27.136], [1.972, 2.861, 27.171], [1.953, 4.144, 25.149], [0.01, 0.331, 29.224], [0.041, 1.491, 31.313], [1.972, 2.861, 31.278], [1.915, 4.123, 29.224], [0.025, 5.572, 25.149], [0.079, 6.957, 27.138], [1.855, 8.528, 27.016], [1.938, 9.978, 25.149], [0.159, 5.72, 29.224], [0.079, 6.957, 31.311], [1.854, 8.528, 31.432], [1.958, 9.944, 29.224], [3.832, 0.109, 25.149], [3.946, 1.49, 27.136], [6.008, 2.728, 27.032], [6.055, 4.151, 25.149], [3.984, 0.265, 29.224], [3.946, 1.49, 31.313], [6.008, 2.728, 31.417], [6.029, 4.165, 29.224], [4.0, 5.333, 25.149], [3.954, 6.992, 27.133], [6.169, 8.348, 27.186], [6.017, 9.952, 25.149], [3.798, 5.491, 29.224], [3.954, 6.992, 31.316], [6.169, 8.348, 31.263], [6.034, 9.959, 29.224]]}, "superlattice_after_relaxing": {"cell_A": [[7.99, 0.0, 0.0], [0.0, 11.3, 0.0], [0.0, 0.0, 32.281]], "symbols": ["Ge", "Ge", "Ge", "Ge", "Ge", "Ge", "Ge", "Ge", "Ge", "Ge", "Ge", "Ge", "Ge", "Ge", "Ge", "Ge", "Ge", "Ge", "Ge", "Ge", "Ge", "Ge", "Ge", "Ge", "Ge", "Ge", "Ge", "Ge", "Ge", "Ge", "Ge", "Ge", "Ge", "Ge", "Ge", "Ge", "Ge", "Ge", "Ge", "Ge", "Ge", "Ge", "Ge", "Ge", "Ge", "Ge", "Ge", "Ge", "Ge", "Ge", "Ge", "Ge", "Ge", "Ge", "Ge", "Ge", "Ge", "Ge", "Ge", "Ge", "Ge", "Ge", "Ge", "Ge", "Al", "P", "Al", "P", "Al", "P", "Al", "P", "Al", "P", "Al", "P", "Al", "P", "Al", "Sb", "Al", "P", "Al", "P", "Al", "P", "Al", "Sb", "Al", "Sb", "Al", "Sb", "Al", "Sb", "Al", "Sb", "Al", "P", "Al", "P", "Al", "P", "Al", "P", "Al", "P", "Al", "P", "Al", "P", "Al", "Sb", "Al", "P", "Al", "P", "Al", "P", "Al", "Sb", "Al", "Sb", "Al", "Sb", "Al", "Sb", "Al", "Sb"], "positions_A": [[7.997, 0.09, 1.012], [7.987, 1.505, 3.013], [1.989, 2.902, 3.001], [1.995, 4.23, 0.958], [7.993, 0.069, 4.997], [7.993, 1.502, 6.989], [1.996, 2.92, 6.999], [2.004, 4.327, 4.994], [7.99, 0.094, 8.993], [7.985, 1.484, 11.009], [1.994, 2.892, 11.019], [1.995, 4.313, 9.016], [7.989, 0.081, 13.017], [8.013, 1.457, 15.038], [1.987, 2.889, 14.97], [2.001, 4.34, 12.994], [8.0, 5.668, 0.98], [7.988, 7.171, 2.945], [2.001, 8.584, 3.011], [1.968, 9.953, 0.985], [7.992, 5.742, 4.959], [7.993, 7.143, 6.982], [1.999, 8.561, 7.027], [2.003, 9.965, 5.025], [7.991, 5.735, 8.997], [7.985, 7.152, 11.001], [1.997, 8.563, 11.02], [1.994, 9.98, 9.021], [7.998, 5.745, 13.01], [8.0, 7.05, 15.083], [1.993, 8.51, 15.002], [2.001, 9.974, 13.029], [3.989, 0.039, 0.923], [4.003, 1.498, 2.937], [6.006, 2.916, 3.048], [6.008, 4.227, 1.005], [3.996, 0.087, 4.963], [3.994, 1.504, 6.978], [5.996, 2.915, 7.022], [5.988, 4.332, 5.031], [3.995, 0.092, 8.992], [3.998, 1.486, 11.015], [5.994, 2.908, 11.034], [5.994, 4.316, 9.028], [3.993, 0.098, 13.044], [3.968, 1.453, 15.101], [6.0, 2.843, 14.983], [5.985, 4.337, 13.026], [3.999, 5.582, 1.189], [4.002, 7.166, 3.035], [5.993, 8.601, 3.002], [6.025, 9.942, 0.957], [3.995, 5.752, 5.024], [3.993, 7.146, 7.019], [5.992, 8.555, 7.006], [5.991, 9.968, 5.017], [3.993, 5.726, 8.998], [3.997, 7.156, 10.966], [5.99, 8.574, 10.975], [5.995, 9.981, 8.985], [3.982, 5.756, 12.949], [3.977, 7.041, 15.006], [5.988, 8.418, 14.864], [5.986, 9.967, 12.981], [0.147, 0.062, 17.055], [0.042, 1.431, 18.998], [1.983, 2.803, 19.013], [1.98, 4.143, 17.005], [0.01, 0.269, 21.079], [0.039, 1.412, 23.167], [1.974, 2.776, 23.123], [1.915, 4.04, 21.079], [0.009, 5.527, 17.058], [0.088, 6.861, 19.06], [1.854, 8.423, 18.855], [1.965, 9.857, 16.983], [0.163, 5.632, 21.116], [0.076, 6.889, 23.168], [1.855, 8.453, 23.246], [1.954, 9.877, 21.042], [3.828, 0.025, 17.131], [3.944, 1.429, 19.06], [5.996, 2.658, 18.839], [6.017, 4.132, 16.968], [3.982, 0.19, 21.11], [3.948, 1.412, 23.177], [6.007, 2.65, 23.242], [6.035, 4.082, 21.045], [3.998, 5.405, 16.851], [3.951, 6.898, 18.966], [6.173, 8.227, 19.039], [6.004, 9.863, 17.027], [3.8, 5.398, 21.061], [3.957, 6.918, 23.145], [6.169, 8.279, 23.092], [6.037, 9.891, 21.045], [0.129, 0.08, 25.14], [0.042, 1.419, 27.109], [1.973, 2.788, 27.128], [1.955, 4.08, 25.124], [0.003, 0.262, 29.2], [0.018, 1.423, 31.301], [1.988, 2.779, 31.232], [1.912, 4.035, 29.181], [0.021, 5.496, 25.136], [0.079, 6.876, 27.114], [1.853, 8.443, 26.975], [1.94, 9.893, 25.113], [0.149, 5.632, 29.184], [0.04, 6.938, 31.222], [1.839, 8.45, 31.352], [1.95, 9.878, 29.157], [3.833, 0.022, 25.138], [3.945, 1.418, 27.096], [6.007, 2.646, 26.979], [6.051, 4.083, 25.113], [3.989, 0.172, 29.157], [3.972, 1.405, 31.223], [5.992, 2.674, 31.378], [6.037, 4.07, 29.168], [4.0, 5.271, 25.146], [3.95, 6.905, 27.163], [6.169, 8.26, 27.19], [6.014, 9.861, 25.147], [3.809, 5.384, 29.258], [3.983, 6.986, 31.301], [6.176, 8.396, 31.349], [6.039, 9.886, 29.219]]}, "run_times": ["r²SCAN+rVV10 relaxation of a strained layer in VASP, 2 runs (4 to 32 atoms): 65 to 1,287 s each on 16 vCPUs (AMD EPYC, Intel Xeon).", "r²SCAN and HSE06 levels of a strained layer in VASP, 2 runs (4 to 32 atoms): 246 to 623 s each on 16 vCPUs (AMD EPYC, Intel Xeon).", "r²SCAN levels of a strained layer, without and with spin–orbit coupling, in VASP, 2 runs (4 to 32 atoms): 62 to 279 s each on 16 vCPUs (AMD EPYC, Intel Xeon).", "r²SCAN relaxation of the superlattice in VASP (128 atoms): 2,272 s on 60 vCPUs (AMD EPYC)."]}